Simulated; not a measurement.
{"formula": "Ag3PtBr6F2", "space_group": "C2/m", "property": "altermagnetism and spin splitting", "method": {"name": "r²SCAN+rVV10", "program": "dft", "known_error": "Its classing of a given order agreed with a second analysis for all 137 antiferromagnets in our tests, so it is as sure as the calculated order and structure."}, "notes": ["These values belong to the calculated collinear order, which may well not be the real one, and another order would have others.", "The values leave out spin–orbit coupling.", "The remaining notes are on the crystal's structure and ground state.", "Without a U, r²SCAN+rVV10 can turn an insulating oxide or halide with moments into a metal.", "r²SCAN+rVV10 can give a metal moments that are too large, or that the real one lacks, and can choose the wrong order."], "caution": "The crystal's structure or ground state is in some doubt; see the notes after the results.", "structure": {"cell": {"a": 13.618, "b": 7.139, "c": 6.119, "beta": 110.81}, "sites": [["Ag", "2a", 0, 0, 0], ["Ag", "4f", 0.25, 0.25, 0.5], ["Pt", "2d", 0, 0.5, 0.5], ["Br", "4i", 0.3924, 0, 0.7501], ["Br", "8j", 0.1121, 0.2523, 0.7549], ["F", "4i", 0.1477, 0, 0.2659]], "relaxed_in": "r²SCAN+rVV10", "starting_structure": "a calculated one from the Alexandria database"}, "values": {"is_altermagnet": false, "largest_spin_moment_within_a_sphere_μB": 0.18}, "ground_state": {"method": "r²SCAN+rVV10", "program": "dft", "energy_above_hull_meV_per_atom": 53, "magnetic_order": "antiferromagnetic", "kind_of_order_is_decided_in_this_method": false}, "notes_on_the_results": {"notes": ["In the calculated order, spins are parallel out to 7.14 Å, and opposed in all of the Ag1–Ag1 pairs at 7.69 Å and in all at 8.18 Å. An element's sites are numbered as they come in the structure. The real crystal's pattern can be another.", "It isn't an altermagnet, since a translation takes one spin's atoms to the other's, which makes the two spins' bands the same at every k-point. None of the orders that were searched is one.", "The remaining notes are on the crystal's structure and ground state.", "The magnetic order is undecided, since the lowest states are too close to rank with confidence.", "The ground state's Fermi level lies about 0.3 eV below a gap of about 0.4 eV, with 2 holes between them for every 24 atoms."]}}